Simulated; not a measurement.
{"formula": "BaSi(PO4)2", "space_group": "R-3m", "property": "refractive index and optical absorption", "method": {"name": "r²SCAN by independent particles, moved to HSE06's gap, without excitons, local fields, phonons or spin–orbit coupling", "program": "dft", "known_error": "In our tests on 54 crystals with direct gaps over 1.2 eV, it missed the refractive index measured below the gap by 3% on average, while Abbe numbers were about a quarter too high, and absorption near the edge was often only half the measured."}, "notes": ["The onsets share the error of HSE06's gap. In our tests on 19 crystals other than halides to which it gave over 6 eV, HSE06 missed the measured gap, mostly an edge of absorption, by 0.65 eV on average, and was usually too narrow.", "The remaining notes are on the crystal's structure and ground state.", "The gap in r²SCAN is typically 20 to 30% too narrow, by our tests."], "caution": "The crystal's structure or ground state is in some doubt; see the notes after the results.", "values": {"refractive_index_at_long_wavelengths": 1.62, "electronic_permittivity": 2.64, "refractive_index_at_589_nm": 1.63, "refractive_index_at_589_nm_by_polarisation": {"across c": 1.64, "along c": 1.62}, "birefringence_at_long_wavelengths": 0.019, "birefringence_at_589_nm": 0.02, "abbe_number": 80, "onset_of_direct_absorption_at_1_per_μm_eV": 7.45, "onset_above_band_gap_eV": 0.95, "onset_of_direct_absorption_at_10_per_μm_eV": 7.94, "direct_absorption_at_589_nm_per_μm": 0, "efficiency_of_an_ideal_solar_cell_0.5_μm_thick_by_direct_absorption_percent": 0.0}, "structure": {"cell": {"a": 4.927, "c": 22.18}, "sites": [["Ba", "3a", 0, 0, 0], ["Si", "3b", 0, 0, 0.5], ["P", "6c", 0, 0, 0.2356], ["O", "6c", 0, 0, 0.3041], ["O", "18h", 0.1639, 0.8361, 0.4526]], "relaxed_in": "r²SCAN", "starting_structure": "a calculated one from the Alexandria database"}, "ground_state": {"method": "r²SCAN", "program": "dft", "energy_above_hull_meV_per_atom": 106, "magnetic_order": "none"}, "notes_on_the_results": {"notes": ["Every transition is moved up by 1.16 eV, which makes the least direct gap 6.51 eV, as in HSE06. That is also its band gap, to within 0.02 eV.", "The transition across r²SCAN's least direct gap, at Γ, is forbidden or nearly so: its Kane energy 2|p|²/m is under 0.01 eV. The first transition at that point whose mean Kane energy is 1 eV or more lies 1.92 eV higher.", "Direct absorption that is under 1 per μm, but can still matter in a thick piece, begins at the least direct gap of 6.51 eV.", "The polarisations' onsets lie close together: their spread, from where one reaches 1 per μm to where all do, is 0.01 eV.", "Up to 14 eV, the mean ε₂, smoothed by 0.1 eV, has a peak of 3.3 at 11.1 eV.", "The remaining notes are on the crystal's structure and ground state.", "The crystal lies 106 meV per atom above another structure of this formula, one from OQMD in space group C2/m."]}, "run_times": {"this_property": ["HSE06 single point with band energies (12 atoms, 32 k-points, bands at 1 k-point): 10 s on 16 vCPUs (AMD EPYC).", "r²SCAN single point with independent-particle optics (12 atoms, 108 k-points, 76 bands, k·p interpolation between the k-points): 19 s on 4 vCPUs (AMD EPYC).", "r²SCAN single point with independent-particle optics (12 atoms, 108 k-points, 1 k-point for the optics, 28 empty bands): 7 s on 4 vCPUs (AMD EPYC).", "Together these used 4.4 vCPU-minutes."]}}